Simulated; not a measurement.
{"material": "amorphous HfSiO₄", "defect": "Ti in place of Hf", "method": "These results are calculated by density functional theory, in the hybrid HSE06 unless a key names another functional. The film is modelled by 6 periodic cells, with no surface, which were chosen from 8 for a low energy, a wide gap and few dangling bonds. First the learned potential PET-MAD-S 1.6 quenched them from the melt at about 70 K/ps, with springs to keep hot anions from pairing. r²SCAN then aged each by keeping whichever of over 100 local disturbances lowered it, and r²SCAN+rVV10 relaxed it to zero stress. Plain r²SCAN then relaxed its atoms once more. Each site is a random Hf atom of a cell. The film only relaxes about the defect, and isn't melted or annealed with it, so an impurity that was there during growth may be bonded otherwise. Our plane-wave PAW DFT code relaxed each charge at fixed volume and spin, first in r²SCAN (500 eV) from distorted starts and from the neighbouring charges' structures, and then in HSE06 (450 eV) from the best of those, at Γ. Spin–orbit coupling and zero-point motion are left out. Charged cells have Kumagai and Oba's correction, and vertical levels that of Gake et al., both in our own code, with the film's dielectric constants from perturbation theory in r²SCAN, at Γ in one to three of its cells.", "known_error": "In our tests, mostly on vacancies, H and main-group guests in oxides and nitrides, a site's thermodynamic level in HSE06 moved by 0.05 eV in VASP at the same structures (root mean square), by 0.2 in a cell four times as large, and by 0.2 with 60% more starts, which moved a mean of six sites by 0.1. Most hardly moved, and a few by 1 eV or more. Those starts moved HSE06's vertical levels by 0.4 eV, and formation energies in both HSE06 and r²SCAN by 0.2, apart from two sites in Si₃N₄. Where we compared them, HSE06's gaps of such cells lay from about 1.5 eV under measured ones (SiO₂ and AlN) to about 1 over (Nb₂O₅), so whether a level near an edge is in a real film's gap isn't settled.", "check_against_measurements": "In HSE06, eleven vertical levels in amorphous oxides were 0.9 eV from measured absorption, photoemission and detrapping energies (root mean square), which misses our bar of 0.6, though an absorption also has the attraction that these leave out. The error in a change was 1.2 eV, against 2.1 for predicting none. HSE06's thermodynamic levels in two silicate glasses failed against redox potentials in melts: under 80% of pairs were in order, and changes were worse than predicting none. A melt compensates each charge and these cells don't, and the errors follow the defect's charge, by about 1 eV for each unit.", "definitions": "A level is the Fermi level at which two relaxed charges are equal in energy, whatever barrier lies between them. A vertical level keeps the atoms of its first charge, and has no attraction between electron and hole. Each method's edges are its own highest filled and lowest empty levels of the same cell with nothing added. They can be tail states, and they and the film's own traps can lie on the miscoordinated atoms that a fast quench leaves. U is the level at which a charge gains an electron less that at which it loses one. It is given only at sites where every carrier is on or beside the defect, and the spin on the Ti changes in both steps with no bond between anions made or broken, so its mean needn't be the difference of the mean levels. A carrier counts as spread if under about half of it lies in a sphere of 15 atoms' volume. So small a cell can't hold a shallow, hydrogen-like state. A state with no unpaired electron is spin-restricted. Each method has its own state of each charge, which is the lowest that it found, except that one with a spread carrier has to be 0.7 eV lower to count, and one with a carrier trapped elsewhere 0.5 eV. Charges that weren't tried can be lower, as the film itself can trap further carriers. A bond is any contact within 0.45 Å of the covalent radii's sum that no third atom bridges at over 80°. Formation energies have the Fermi level at the method's own valence edge, and exchange atoms with ω-Ti and hcp Hf. They leave out what the glass itself gained, where undoing the defect shows a gain. If the Ti held all the change, its formal valence would be the charge plus 4. An atom's spin or share is that in its Voronoi cell.", "charges_tried": ["+1", "0", "−1", "−2"], "site": "2 of 6", "place_angstrom": [10.75, 9.46, 1.72], "bonds_of_the_Hf_that_was_there_in_r2scan": "O at 1.94, O at 1.99, O at 2.01, O at 2.03, O at 2.14 Å", "the_host_cells_atoms_by_number_of_bonds_in_r2scan": {"Hf": {"5": 3, "6": 8, "7": 5, "8": 2}, "O": {"2": 35, "3": 32, "4": 5}, "Si": {"4": 18}}, "structure_before_relaxing_made_from_the_r2scan_host": {"lattice_angstrom": [[11.216, -0.168, -0.146], [-0.168, 11.274, -0.493], [-0.139, -0.49, 11.715]], "positions_angstrom": {"Hf1": [1.93, 1.25, 8.39], "Hf2": [2.91, 9.06, 1.54], "Hf3": [10.09, 8.39, 4.92], "Hf4": [0.16, 4.84, 1.02], "Hf5": [9.53, 5.81, 10.0], "Hf6": [2.87, 10.13, 9.76], "Hf7": [6.29, 4.38, 2.33], "Hf8": [3.73, 6.86, 9.02], "Hf9": [5.75, 0.67, 1.84], "Hf10": [1.45, 8.65, 7.02], "Hf11": [9.83, 2.53, 3.53], "Hf12": [9.43, 9.12, 8.58], "Hf13": [6.83, 5.53, 8.17], "Hf14": [1.08, 7.36, 10.75], "Hf15": [6.08, 7.21, 0.32], "Hf16": [0.97, 0.13, 5.03], "Hf17": [6.47, 8.53, 9.3], "O18": [9.74, 5.62, 2.14], "O19": [7.27, 0.01, 6.18], "O20": [1.06, 9.47, 5.3], "O21": [1.35, 10.7, 2.19], "O22": [5.61, 6.73, 10.04], "O23": [9.31, 8.12, 2.23], "O24": [11.22, 6.27, -0.28], "O25": [7.49, 9.39, 7.6], "O26": [4.58, 8.04, 1.12], "O27": [2.6, 1.83, 1.89], "O28": [9.45, 2.21, 8.17], "O29": [4.78, 4.81, 3.42], "O30": [7.71, 4.03, 3.76], "O31": [6.89, 4.81, 6.34], "O32": [3.09, 2.79, 7.92], "O33": [0.94, 1.02, 6.74], "O34": [7.64, 3.45, 0.33], "O35": [2.51, 5.75, 4.5], "O36": [10.19, -0.3, 8.95], "O37": [7.93, 9.89, 9.94], "O38": [8.47, 1.25, 4.09], "O39": [7.17, 4.47, 9.86], "O40": [9.7, 3.88, 11.03], "O41": [3.83, 0.64, 9.33], "O42": [7.16, 6.43, 2.04], "O43": [5.62, 9.14, 5.75], "O44": [0.48, 1.97, 9.48], "O45": [6.55, 2.37, 5.43], "O46": [9.89, 2.95, 1.48], "O47": [4.76, 4.96, 8.35], "O48": [11.25, 4.01, 7.08], "O49": [0.69, 6.78, 6.68], "O50": [2.0, 0.77, -0.49], "O51": [8.05, 7.11, 8.97], "O52": [5.71, 2.35, 10.27], "O53": [11.26, 1.35, 3.76], "O54": [1.95, -0.84, 8.53], "O55": [7.51, 0.28, 1.08], "O56": [3.42, 7.96, 6.87], "O57": [9.55, 10.2, 0.39], "O58": [0.28, 7.05, 3.86], "O59": [8.51, 6.8, -0.02], "O60": [8.97, 4.82, 8.13], "O61": [2.76, 0.8, 4.42], "O62": [4.92, 6.66, 5.15], "O63": [4.0, 4.26, 5.93], "O64": [10.4, 7.92, 9.88], "O65": [4.52, 8.95, 9.31], "O66": [2.79, 6.28, 10.58], "O67": [2.41, 8.95, 11.32], "O68": [0.91, 8.43, 1.08], "O69": [9.02, 3.35, 5.86], "O70": [3.8, 10.9, 1.83], "O71": [0.2, 5.91, 9.16], "O72": [5.77, 7.29, 7.58], "O73": [6.1, 0.27, 3.76], "O74": [1.98, 8.13, 9.0], "O75": [10.45, 9.96, 3.64], "O76": [1.57, 5.7, 2.08], "O77": [9.32, 1.36, 10.7], "O78": [4.89, 0.57, -0.14], "O79": [2.42, 5.34, 7.86], "O80": [9.3, 6.49, 4.73], "O81": [10.82, 4.25, 3.93], "O82": [3.54, 2.85, -0.38], "O83": [6.97, 9.04, -0.13], "O84": [8.25, 8.99, 5.14], "O85": [5.72, 2.57, 1.97], "O86": [-0.79, 8.85, 7.06], "O87": [5.74, 5.06, 0.31], "O88": [2.63, 7.98, 3.17], "O89": [1.11, 3.29, 0.37], "Si90": [7.08, 0.92, 4.85], "Si91": [2.23, 2.15, 0.32], "Si92": [10.29, 5.73, 3.76], "Si93": [9.19, 3.06, 0.0], "Si94": [7.47, 3.69, 5.36], "Si95": [4.91, 7.8, 6.26], "Si96": [8.21, -0.95, 0.35], "Si97": [8.7, 6.79, 1.59], "Si98": [3.6, 4.21, 7.48], "Si99": [6.42, 3.61, 10.97], "Si100": [4.05, 5.35, 4.75], "Si101": [7.13, 9.71, 6.02], "Si102": [10.17, 1.27, 9.29], "Si103": [1.81, 6.64, 3.36], "Si104": [4.61, 1.87, -1.09], "Si105": [2.7, 0.56, 2.85], "Si106": [0.77, 5.55, 7.69], "Si107": [9.69, 3.58, 7.34], "Ti108": [10.75, 9.46, 1.72]}}, "gap_in_hse06_ev": 6.01, "gap_in_r2scan_ev": 4.84, "levels": [{"charges": "+1/0", "above_valence_edge_in_hse06_ev": 0.61, "below_conduction_edge_in_hse06_ev": 5.4, "above_valence_edge_in_r2scan_ev": -0.01, "notes_on_hse06": ["Here the spin changes on the atoms beside the Ti, and hardly on the Ti itself."]}, {"charges": "0/−1", "above_valence_edge_in_hse06_ev": 4.15, "below_conduction_edge_in_hse06_ev": 1.86, "above_valence_edge_in_r2scan_ev": 3.65}, {"charges": "−1/−2", "above_valence_edge_in_hse06_ev": 5.97, "below_conduction_edge_in_hse06_ev": 0.04, "above_valence_edge_in_r2scan_ev": 4.91}], "vertical_levels": [{"from_charge": "+1", "to_charge": "0", "above_valence_edge_in_hse06_ev": 2.29, "below_conduction_edge_in_hse06_ev": 3.72}, {"from_charge": "0", "to_charge": "−1", "above_valence_edge_in_hse06_ev": 5.62, "below_conduction_edge_in_hse06_ev": 0.39}, {"from_charge": "−1", "to_charge": "0", "above_valence_edge_in_hse06_ev": 2.6, "below_conduction_edge_in_hse06_ev": 3.41}, {"from_charge": "−2", "to_charge": "−1", "above_valence_edge_in_hse06_ev": 4.74, "below_conduction_edge_in_hse06_ev": 1.27}], "u_by_charge_in_hse06_ev": {"−1": 1.82}, "states_in_hse06": [{"charge": "+1", "unpaired_electrons": 1, "carriers": "on or beside the defect", "lowest_of_the_charges_tried_at_fermi_levels": "below 0.61 eV", "formation_energy_in_r2scan_ev": 1.17, "correction_included_in_hse06_ev": 0.0, "bonds_of_the_added_Ti": "O at 1.79, O at 1.81, O at 1.88, O at 2.00, O at 2.06 Å", "atoms_with_most_spin": [{"atom": "O68", "spin": 0.6, "from_the_added_atom_angstrom": 2.0, "bonds": "Ti at 2.00, Hf at 2.17, Hf at 2.41 Å"}, {"atom": "O24", "spin": 0.32, "from_the_added_atom_angstrom": 3.6, "bonds": "Hf at 2.05, Hf at 2.06, Hf at 2.24 Å"}], "other_minima": [{"uncorrected_energy_over_this_in_hse06_ev": 0.24, "unpaired_electrons": 1, "carriers": "some trapped elsewhere in the film"}], "unpaired_electrons_tried_in_either_method": [1], "starts": {"HSE06": 3, "r²SCAN": 9}, "largest_force_ev_per_angstrom": 0.053, "relaxed_positions_of_atoms_that_moved_over_0.15_angstrom": {"O21": [1.25, 10.55, 2.03], "O24": [11.22, 6.4, -0.15], "O27": [2.53, 1.73, 1.81], "O61": [2.67, 0.67, 4.29], "O68": [0.7, 8.39, 0.98], "O75": [10.41, 9.96, 3.48], "Si105": [2.58, 0.43, 2.72]}}, {"charge": "0", "unpaired_electrons": 0, "lowest_of_the_charges_tried_at_fermi_levels": "above 0.61 eV and below 4.15 eV", "formation_energy_in_r2scan_ev": 1.16, "bonds_of_the_added_Ti": "O at 1.81, O at 1.83, O at 1.86, O at 1.90, O at 2.19 Å", "unpaired_electrons_tried_in_either_method": [0], "starts": {"HSE06": 1, "r²SCAN": 9}, "largest_force_ev_per_angstrom": 0.03, "relaxed_positions_of_atoms_that_moved_over_0.15_angstrom": {"O68": [0.78, 8.51, 1.1], "O75": [10.49, 9.92, 3.49]}}, {"charge": "−1", "unpaired_electrons": 1, "carriers": "on or beside the defect", "lowest_of_the_charges_tried_at_fermi_levels": "above 4.15 eV and below 5.97 eV", "formation_energy_in_r2scan_ev": 4.82, "correction_included_in_hse06_ev": 0.31, "bonds_of_the_added_Ti": "O at 1.87, O at 1.96, O at 1.99, O at 2.12, O at 2.17 Å", "atoms_with_most_spin": [{"atom": "Ti108", "spin": 0.91}], "unpaired_electrons_tried_in_either_method": [1], "starts": {"HSE06": 2, "r²SCAN": 9}, "largest_force_ev_per_angstrom": 0.036, "relaxed_positions_of_atoms_that_moved_over_0.15_angstrom": {"Hf3": [9.73, 8.33, 4.73], "Hf16": [1.13, 0.06, 5.02], "O20": [1.65, 9.62, 5.35], "O23": [9.27, 8.1, 2.48], "O43": [5.43, 9.22, 5.88], "O56": [3.37, 7.82, 6.97], "O57": [9.57, 9.98, 0.5], "O75": [10.65, 9.8, 3.74], "O80": [9.24, 6.35, 4.71], "O84": [7.94, 8.93, 5.07], "O86": [-0.84, 8.91, 6.81], "Si101": [6.96, 9.74, 6.05]}}, {"charge": "−2", "unpaired_electrons": 2, "carriers": "on or beside the defect", "lowest_of_the_charges_tried_at_fermi_levels": "above 5.97 eV", "formation_energy_in_r2scan_ev": 9.72, "correction_included_in_hse06_ev": 0.98, "bonds_of_the_added_Ti": "O at 1.98, O at 2.09, O at 2.10, O at 2.21, O at 2.26 Å", "atoms_with_most_spin": [{"atom": "Ti108", "spin": 1.68}], "other_minima": [{"uncorrected_energy_over_this_in_hse06_ev": 0.29, "unpaired_electrons": 0}], "unpaired_electrons_tried_in_either_method": [0, 2], "starts": {"HSE06": 2, "r²SCAN": 15}, "largest_force_ev_per_angstrom": 0.025, "relaxed_positions_of_atoms_that_moved_over_0.15_angstrom": {"Hf3": [9.67, 8.36, 4.67], "Hf11": [9.94, 2.41, 3.47], "Hf16": [1.16, 0.04, 5.02], "O20": [1.71, 9.63, 5.38], "O21": [1.55, 10.61, 2.33], "O23": [9.14, 8.1, 2.57], "O43": [5.39, 9.24, 5.9], "O56": [3.36, 7.8, 6.98], "O57": [9.51, 9.89, 0.5], "O61": [2.88, 0.94, 4.37], "O68": [1.07, 8.39, 1.06], "O75": [10.62, 9.89, 3.9], "O80": [9.27, 6.32, 4.75], "O84": [7.87, 8.91, 5.07], "O86": [-0.85, 8.89, 6.82], "Si101": [6.93, 9.74, 6.05], "Ti108": [10.85, 9.39, 1.87]}}]}